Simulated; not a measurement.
{"formula": "SrNi2(PO4)2", "space_group": "R-3", "property": "relaxed structure and formation energy", "method": {"name": "r²SCAN+U (U = 2.4 eV on Ni)", "program": "dft", "known_error": "On oxides and halides with a U in our tests, it missed measured formation enthalpies by 0.03 eV per atom and volumes by 1% on average. Its competing phases and elements may have used any of our builds. Put on one zero, their energies agreed within 0.13 meV per atom in nine of ten, but about one magnetic run in fifty ended in another state."}, "notes": ["A learned potential took the relaxation's first steps, and DFT finished it. No distortion of lower symmetry was looked for, except any that an order of spins or orbitals brings, so the crystal may be unstable against one.", "The hull is built from a list of measured and predicted phases of these elements, in the same method. Most of those were relaxed by a learned potential and then loosely by DFT, which in a few left the potential's cell as it was.", "The energies of the metals with a U, and of O₂, F₂ and Cl₂, each have a shift that is fitted to measured formation enthalpies.", "A label such as O1 counts that element's sites, in the structure's order.", "The formation energy is relative to fcc Sr (ferromagnetic in r²SCAN, unlike the real metal; the moments lower that metal by about 8 meV per Sr atom), Ni's fitted energy, black P (measured enthalpies usually start from red P or else from white P, which lies higher) and O₂'s fitted energy.", "In our tests on oxides of divalent Mn or Ni, the gap in r²SCAN with a U was mostly too narrow, by up to 1.8 eV.", "r²SCAN+U can choose the wrong magnetic order, or give one to a crystal that really has none."], "caution": "Some of these results are doubtful; see the notes after them.", "values": {"formation_energy_eV_per_atom": -2.422, "energy_above_hull_meV_per_atom": 0, "band_gap_eV": 4.34, "gap_is_direct": true, "least_direct_gap_eV": 4.34, "density_g_per_cm3": 4.5, "volume_Å3_per_atom": 11.21, "magnetic_order": "antiferromagnetic", "kind_of_order_is_decided_in_this_method": true, "net_moment_μB_per_formula_unit": 0.0, "dimensions_of_bonding": 3, "is_polar": false, "nearest_neighbours_Å": {"P–O": 1.51, "Ni–O": 2.05, "Sr–O": 2.79}, "neighbours": {"Sr": "12 O (6 at 2.79 and 6 at 2.95 Å) [distorted SrO₁₂ cuboctahedron]", "Ni": "6 O (3 at 2.05 and 3 at 2.06 Å) and 3 Ni at 2.76 Å [NiO₆ octahedron, angles 85 to 96°]", "P": "4 O (1 at 1.51 and 3 at 1.56 Å)", "O1": "1 P at 1.51 Å and 3 Sr at 2.79 Å", "O2": "1 P at 1.56 Å, 2 Ni at 2.05 and 2.06 Å and 1 Sr at 2.95 Å"}, "shortest_distances_of_other_pairs_Å": {"Sr–Ni": 3.76}, "lowest_mixture_of_other_formulas": [{"formula": "Ni3(PO4)2", "space_group": "P2_1/c", "share_of_atoms": 0.5, "formation_energy_eV_per_atom": -1.996, "structure_is_from": "the Materials Project"}, {"formula": "Sr2Ni(PO4)2", "space_group": "P2_1/c", "share_of_atoms": 0.5, "formation_energy_eV_per_atom": -2.841, "structure_is_from": "the Materials Project"}], "energy_above_that_mixture_meV_per_atom": -3}, "measured": ["Measured on SrNi2P2O8 (P-1): volume 11.50 Å³/atom (diffraction)."], "structure": {"cell": {"a": 4.778, "c": 22.12}, "sites": [["Sr", "3a", 0, 0, 0], ["Ni", "6c", 0, 0, 0.1698], ["P", "6c", 0, 0, 0.4219], ["O", "6c", 0, 0, 0.3537], ["O", "18f", 0.0127, 0.3146, 0.5551]], "relaxed_in": "r²SCAN+U (U = 2.4 eV on Ni)", "before_relaxation": {"source": "a calculated one from the Open Quantum Materials Database", "space_group": "R-3", "cell": {"a": 4.754, "c": 21.795}, "sites": [["Sr", "3a", 0, 0, 0], ["Ni", "6c", 0, 0, 0.17], ["P", "6c", 0, 0, 0.4209], ["O", "6c", 0, 0, 0.3514], ["O", "18f", 0.0129, 0.3176, 0.5556]]}}, "notes_on_the_results": {"notes": ["Through its 12 O, Sr shares faces with 2 Ni, edges with 6 Sr and 6 P, and corners with 6 Ni. Through its 6 O, Ni shares a face with 1 Sr, edges with 3 Ni, and corners with 3 Sr and 6 P. Through its 4 O, P shares edges with 3 Sr, and corners with 6 Ni.", "Another structure of this formula, a measured one (COD 1004100) in space group P-1, lies 3 meV per atom below the crystal, which counts as a tie, and its volume is about 3% larger.", "In rougher runs, whose k-points may differ, another magnetic order lies only 0.3 meV per Ni above the one that is given, and has a gap in r²SCAN+U that is about 0.3 eV narrower.", "Occupations of the d shells' natural orbitals, out of 1 for each spin, with U = 2.4 eV on Ni: Ni, majority 1.00 × 5 and minority 1.00 × 3, 0.13 × 2.", "The band gap is direct, at a point near k = (0.64, −0.32, 0.28). Here k is in the reciprocal axes of the conventional cell."]}, "run_times": {"relaxation_and_ground_state": ["The learned potential PET-OMat, first guess at the structure, which DFT may not use (13 atoms): 17 s on 4 vCPUs (AMD EPYC).", "r²SCAN+U single point, 6 runs (13 atoms): from 7 s (64 k-points, light settings) to 11 s (128 k-points, spin-polarised, light settings) on 4 vCPUs (AMD EPYC), summing to 55 s.", "r²SCAN+U single point, 8 runs (spin-polarised): from 5 s (26 atoms, 49 k-points, light settings) to 16 s (26 atoms, 64 k-points, light settings) on 16 vCPUs (AMD EPYC), summing to 75 s.", "r²SCAN+U relaxation (13 atoms, 64 k-points, spin-polarised, 7 steps): 10 s on 16 vCPUs (AMD EPYC).", "r²SCAN+U single point with band energies, 3 runs (13 atoms, 256 k-points, spin-polarised): from 12 s (bands at 21 k-points) to 16 s (bands at 69 k-points) on 16 vCPUs (AMD EPYC), summing to 41 s.", "Together these used 38 vCPU-minutes."]}}